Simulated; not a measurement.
{"formula": "C10H4Br4N2", "space_group": "Cc", "property": "refractive index and optical absorption", "method": {"name": "r²SCAN+rVV10 by independent particles, moved to HSE06's gap, without excitons, local fields, phonons or spin–orbit coupling", "program": "dft", "known_error": "In our tests on three crystals of molecules or rare-gas atoms the refractive index was 6 to 9% too high, partly because their relaxed cells are denser than the measured ones."}, "notes": ["Local fields, which are strong in a molecule or a molecular ion, would lower the index most along its bonds, and can halve the birefringence.", "The onsets rest on HSE06's gap, which is too narrow in such crystals, and leave out excitons, which lower a real edge and so take back much of that error, or reverse it. In our two tests, that gap lay 0.3 and 0.4 eV above the measured edge of absorption.", "Coordinates of k are in the reciprocal axes of the conventional cell.", "The remaining notes are on the crystal's structure and ground state.", "In a crystal of molecules, the gap in r²SCAN+rVV10 was typically 35 to 45% narrower than by G₀W₀ in our tests."], "values": {"refractive_index_at_long_wavelengths": 1.89, "electronic_permittivity": 3.56, "refractive_index_at_589_nm": 1.95, "refractive_index_at_589_nm_by_polarisation": {"at 15° from a": 1.75, "along b": 2.0, "at 42° from c": 2.08}, "birefringence_at_long_wavelengths": 0.296, "birefringence_at_589_nm": 0.332, "abbe_number": 20, "onset_of_direct_absorption_at_1_per_μm_eV": 4.25, "onset_above_band_gap_eV": 0.07, "onset_of_direct_absorption_at_10_per_μm_eV": 4.27, "direct_absorption_at_589_nm_per_μm": 0, "efficiency_of_an_ideal_solar_cell_0.5_μm_thick_by_direct_absorption_percent": 0.0}, "structure": {"cell": {"a": 7.974, "b": 20.339, "c": 8.208, "beta": 116.44}, "sites": [["C", "4a", 0, 0.0086, 0], ["C", "4a", 0.0271, 0.0761, 0.0345], ["C", "4a", 0.1874, 0.0937, 0.1916], ["C", "4a", 0.2186, 0.3125, 0.1539], ["C", "4a", 0.2257, 0.275, 0.4142], ["C", "4a", 0.2637, 0.0185, 0.7509], ["C", "4a", 0.3097, 0.0465, 0.303], ["C", "4a", 0.3393, 0.3259, 0.5164], ["C", "4a", 0.3356, 0.3651, 0.2381], ["C", "4a", 0.3967, 0.3719, 0.4255], ["H", "4a", 0.2155, 0.1455, 0.2244], ["H", "4a", 0.384, 0.3291, 0.6614], ["H", "4a", 0.3809, 0.3982, 0.1624], ["H", "4a", 0.4346, 0.0595, 0.4244], ["N", "4a", 0.1136, 0.0373, 0.6049], ["N", "4a", 0.1647, 0.268, 0.2375], ["Br", "4a", 0.1304, 0.2989, 0.8991], ["Br", "4a", 0.1583, 0.2074, 0.5336], ["Br", "4a", 0.2821, 0.4761, 0.7984], ["Br", "4a", 0.4229, 0.0871, 0.8956]], "relaxed_in": "r²SCAN+rVV10", "starting_structure": "a measured one from the Crystallography Open Database"}, "ground_state": {"method": "r²SCAN+rVV10", "program": "dft", "energy_above_hull_meV_per_atom": 294, "magnetic_order": "none"}, "notes_on_the_results": {"notes": ["Every transition is moved up by 0.77 eV, which makes the least direct gap 4.25 eV, as in HSE06. The band gap in HSE06 is 4.18 eV, and without phonons nothing is absorbed between the two.", "The transition across r²SCAN+rVV10's least direct gap, at a point near k = (0.4, 1, −0.27), is weak: its Kane energy 2|p|²/m is 0.36 eV, as a mean over polarisations. The first transition at that point whose mean Kane energy is 1 eV or more lies 0.32 eV higher. But absorption is strong just above that gap, so the transition across the least direct gap doesn't describe the edge.", "Up to 11 eV, the mean ε₂, smoothed by 0.1 eV, has peaks of 3.9 at 4.5 eV, 3.3 at 5.9 eV, 2.5 at 7.5 eV and 3.5 at 10.2 eV."]}, "run_times": {"this_property": ["HSE06 single point with band energies (40 atoms, 10 k-points, bands at 6 k-points): 94 s on 16 vCPUs (Intel Xeon).", "r²SCAN+rVV10 single point with independent-particle optics (40 atoms, 40 k-points, 207 bands, k·p interpolation between the k-points): 92 s on 16 vCPUs (Intel Xeon).", "r²SCAN+rVV10 single point with independent-particle optics (40 atoms, 40 k-points, 1 k-point for the optics, 64 empty bands): 50 s on 16 vCPUs (Intel Xeon).", "Together these used 63 vCPU-minutes."]}}